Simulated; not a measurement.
{"formula": "Na2Rh2NpS6", "space_group": "C2/m", "property": "effective masses", "method": {"name": "r²SCAN without spin–orbit coupling or phonons, as the bare bands' conductivity masses, averaged over each edge's carriers at 300 K", "program": "The DFT code and BoltzTraP2 26.3.1"}, "notes": ["A carrier's mass is the harmonic mean over directions.", "The distance to the next band is the least at one k-point, among the states within 0.1 eV of the edge.", "The masses are averaged over magnetic domains.", "The moments are held in their order, which a real crystal may have lost at 300 K. Another order, even of nearly the same energy, can halve or double a heavy mass.", "Values are capped at 50 mₑ. A heavier mass is only rough, and the interpolation's noise can make it far too light.", "In reality an actinide's 5f bands are much changed by spin–orbit coupling and by correlation, which are left out, so the figures for any edge that is made of them are only a rough guide.", "The remaining notes are on the crystal's structure and ground state.", "A partly filled 5f shell has several states in r²SCAN, and a calculation can end in one that is up to 0.1 eV per atom above the lowest, with another gap and another ranking of the magnetic orders.", "The ground state's moments on neptunium are the spins alone, without the orbital moments that spin–orbit coupling brings. The real moments on neptunium, and their order, may be quite different, or they may vanish.", "r²SCAN puts the filled 5f levels of neptunium too high and the empty ones too low, so the real gap may be much wider than r²SCAN's.", "r²SCAN can choose the wrong magnetic order, or give one to a crystal that really has none."], "caution": "Some of these results are doubtful; see the notes after them.", "structure": {"cell": {"a": 6.098, "b": 10.859, "c": 7.116, "beta": 106.36}, "sites": [["Na", "4g", 0, 0.1596, 0], ["Rh", "4h", 0, 0.3339, 0.5], ["Np", "2c", 0, 0, 0.5], ["S", "4i", 0.3011, 0, 0.2914], ["S", "8j", 0.2473, 0.1853, 0.704]], "relaxed_in": "r²SCAN", "starting_structure": "a calculated one from the Alexandria database"}, "values": {"electron_mass_mₑ": 1.4, "electron_masses_by_direction_mₑ": {"along b": 1.1, "at 6° from a": 1.1, "at 6° from the normal to the ab plane": 3.0}, "electron_density_of_states_mass_mₑ": 2.2, "effective_density_of_conduction_states_at_300_K_per_cm3": 8e+19, "distance_to_the_next_conduction_band_of_its_spin_eV": 0.27, "hole_mass_mₑ": 12, "hole_masses_by_direction_mₑ": {"along b": 6.1, "at 4° from a": 15, "at 4° from the normal to the ab plane": "over 50"}, "hole_density_of_states_mass_mₑ": 7.6, "effective_density_of_valence_states_at_300_K_per_cm3": 5.3e+20, "distance_to_the_next_valence_band_of_its_spin_eV": 0.12}, "ground_state": {"method": "r²SCAN", "program": "dft", "energy_above_hull_meV_per_atom": 17, "magnetic_order": "antiferromagnetic", "kind_of_order_is_decided_in_this_method": false}, "notes_on_the_results": {"notes": ["Holes: 6.10 mₑ along b, 15.1 at 4° from a and 57 at 4° from the normal to the ab plane, with a harmonic mean of 12.1. Their density-of-states mass, with all bands and valleys, is 7.60 mₑ. At the edge's own wavevector, the next band of its spin lies 0.18 eV lower. Among the states within 0.1 eV of the edge, that vertical distance falls to about 0.12 eV.", "The gap of these bands, 0.87 eV, is well under HSE06's, 2.04, so their edges may be other states than the real ones, or have other shapes.", "The magnetic cell is twice as large as the crystal's primitive cell. That folds the bands, so the next band can be the same one, brought from another wavevector.", "The remaining notes are on the crystal's structure and ground state.", "The magnetic order is undecided, since the orders that were compared may have ended in different structures or states."], "on_the_method": {"known_error": "We have no test on magnets or on bands as narrow as its holes', whose masses depend strongly on the functional, and whose real carriers often hop as small polarons."}}, "run_times": {"this_property": ["r²SCAN single point with band energies, 6 runs (22 atoms, 90 k-points, spin-polarised): from 68 s (bands at 1 k-point) to 6.7 min (bands at 289 k-points) on 16 vCPUs, summing to 19 min.", "BoltzTraP2, band interpolation and Boltzmann transport (22 atoms, 14 bands, 573 irreducible k-points): 8 s on 4 vCPUs (AMD EPYC).", "Together these used 5.2 vCPU-hours."]}}